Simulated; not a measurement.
{"formula": "Ba3TiTa4O15", "space_group": "Pc", "property": "Bader charges", "method": {"name": "r²SCAN, with Bader's analysis of the density", "program": "our DFT code", "known_error": "In our tests on over 100 crystals, our DFT code's and VASP's mean charges of an element differed by 0.01 e in the median, and by about 0.3 e at most, in perchlorates, where our DFT code's match a calculation with all the electrons."}, "notes": ["Sites are numbered by element in the order of the structure's list, and are given only where an element's atoms differ by 0.05 e or more.", "A Bader charge is not an oxidation state: in a salt it's usually smaller, and in an alloy it also counts how the atoms share the space.", "Our own script averages the atoms' charges, and gives any maximum of the density on a bond between two like atoms of a non-metal or metalloid to those atoms.", "The values leave out spin–orbit coupling.", "The remaining notes are on the crystal's structure and ground state.", "The gap in r²SCAN is typically 20 to 30% too narrow, by our tests."], "values": {"mean_charges_e": {"Ba": 1.63, "Ti": 2.33, "Ta": 3.05, "O": -1.29}, "charges_of_unlike_sites_e": {"Ba1": 1.66, "Ba2": 1.65, "Ba3": 1.57, "O1": -1.3, "O2": -1.28, "O3": -1.3, "O4": -1.27, "O5": -1.19, "O6": -1.32, "O7": -1.29, "O8": -1.32, "O9": -1.31, "O10": -1.33, "O11": -1.32, "O12": -1.31, "O13": -1.29, "O14": -1.3, "O15": -1.27}, "mean_basin_volumes_Å3": {"Ba": 22.3, "Ti": 7.1, "Ta": 9.0, "O": 13.7}}, "structure": {"cell": {"a": 3.979, "b": 12.619, "c": 12.558, "beta": 90.14}, "sites": [["Ba", "2a", 0, 0.0662, 0], ["Ba", "2a", 0.0001, 0.401, 0.3533], ["Ba", "2a", 0.0053, 0.2477, 0.6584], ["Ti", "2a", 0.4724, 0.1708, 0.4498], ["Ta", "2a", 0.4995, 0.325, 0.879], ["Ta", "2a", 0.5042, 0.4626, 0.5912], ["Ta", "2a", 0.5065, 0.0365, 0.7408], ["Ta", "2a", 0.4875, 0.2498, 0.1666], ["O", "2a", 0.0125, 0.0423, 0.7396], ["O", "2a", 0.0129, 0.3269, 0.8687], ["O", "2a", 0.0125, 0.4592, 0.5839], ["O", "2a", 0.011, 0.2488, 0.1624], ["O", "2a", 0.0267, 0.1737, 0.4552], ["O", "2a", 0.5125, 0.4649, 0.947], ["O", "2a", 0.5116, 0.031, 0.3809], ["O", "2a", 0.5133, 0.182, 0.8021], ["O", "2a", 0.5132, 0.3888, 0.7298], ["O", "2a", 0.5135, 0.3233, 0.5186], ["O", "2a", 0.5157, 0.1073, 0.5936], ["O", "2a", 0.5136, 0.0934, 0.1568], ["O", "2a", 0.5159, 0.2419, 0.0067], ["O", "2a", 0.5165, 0.405, 0.1728], ["O", "2a", 0.5169, 0.2513, 0.3195]], "relaxed_in": "r²SCAN", "starting_structure": "a calculated one from the Materials Project"}, "ground_state": {"method": "r²SCAN", "program": "our DFT code", "energy_above_hull_meV_per_atom": 7, "magnetic_order": "none"}, "run_times": {"this_property": ["Our DFT code, r²SCAN single point with Bader charges (46 atoms, 84 k-points): 99 s on 16 vCPUs (AMD EPYC)."]}}